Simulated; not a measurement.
{"formula": "C12H10HgSe2", "space_group": "P2_1/c", "property": "band gap", "method": {"name": "HSE06, without phonons or spin–orbit coupling, but for the values that name the coupling", "program": "dft", "known_error": ""}, "notes": ["The change that spin–orbit coupling makes to the gap is from HSE06 made self-consistent with it.", "Coordinates of k are in the reciprocal axes of the conventional cell."], "structure": {"cell": {"a": 14.666, "b": 5.512, "c": 7.261, "beta": 103.18}, "sites": [["Hg", "2a", 0, 0, 0], ["C", "4e", 0.2215, 0.0106, 0.3061], ["C", "4e", 0.2544, 0.6906, 0.7249], ["C", "4e", 0.2823, 0.1997, 0.3786], ["C", "4e", 0.3476, 0.7012, 0.7135], ["C", "4e", 0.376, 0.1851, 0.3699], ["C", "4e", 0.4088, 0.5143, 0.7873], ["H", "4e", 0.2074, 0.6611, 0.1716], ["H", "4e", 0.2572, 0.1442, 0.9431], ["H", "4e", 0.3717, 0.6429, 0.1469], ["H", "4e", 0.4231, 0.1687, 0.9292], ["H", "4e", 0.4819, 0.5247, 0.7812], ["Se", "4e", 0.0945, 0.0199, 0.3356]], "relaxed_in": "r²SCAN+rVV10", "starting_structure": "a measured one from the Crystallography Open Database"}, "values": {"band_gap_eV": 2.97, "gap_type": "indirect", "valence_top_at": "zone-boundary point k = (0, 0.5, 0.5)", "conduction_bottom_at": "zone-boundary point k = (0.5, 0, 0)", "least_direct_gap_eV": 3.21, "least_direct_gap_at": "zone-boundary point k = (0.5, 0, 0)", "band_gap_with_spin_orbit_eV": 2.97, "least_direct_gap_with_spin_orbit_eV": 3.21}, "ground_state": {"method": "r²SCAN+rVV10", "program": "dft", "energy_above_hull_meV_per_atom": 177, "band_gap_eV": 2.31, "band_gap_with_spin_orbit_eV": 2.31, "magnetic_order": "none"}, "run_times": {"this_property": ["HSE06 single point with band energies (50 atoms, 18 k-points, bands at 7 k-points): 54 s on 32 vCPUs (Intel Xeon).", "HSE06 single point with band energies (50 atoms, 9 k-points, bands at 3 k-points): 19 s on 16 vCPUs (AMD EPYC).", "HSE06+SOC single point with band energies (50 atoms, 9 k-points, bands at 3 k-points): 3.7 min on 32 vCPUs (Intel Xeon).", "Together these used 2.5 vCPU-hours."]}}